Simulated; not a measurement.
{"formula": "ZnSe2O5", "space_group": "C2/c", "property": "spin–orbit splittings at the band edges", "method": {"name": "r²SCAN with spin–orbit coupling", "program": "dft", "known_error": "In our tests on 11 semiconductors with no atom heavier than tellurium, r²SCAN's split-off energies were typically 5% under the measured ones (in Carrier and Wei, arXiv:cond-mat/0403409), while its gaps are usually too narrow, and its spin splittings have had only one test against measurement (Sakano et al., arXiv:1205.3005)."}, "notes": ["The bands, and so the gap, were made self-consistent with spin–orbit coupling, with no atom moved.", "The crystal has an inversion, which with time reversal keeps every level twofold, so no band's spins are split.", "Coordinates of k are in the reciprocal axes of the conventional cell.", "The remaining notes are on the crystal's structure and ground state.", "The gap in r²SCAN is typically 20 to 30% too narrow, by our tests."], "structure": {"cell": {"a": 7.96, "b": 10.628, "c": 5.749, "beta": 118.08}, "sites": [["Zn", "4e", 0, 0.0795, 0.25], ["Se", "8f", 0.1524, 0.3566, 0.1242], ["O", "4e", 0, 0.4227, 0.25], ["O", "8f", 0.1481, 0.0663, 0.6627], ["O", "8f", 0.1908, 0.2091, 0.2336]], "relaxed_in": "r²SCAN", "starting_structure": "a guess, made by putting other elements into another crystal's structure, and relaxing or resizing it with learned potentials"}, "values": {"r²SCAN_gap_without_the_coupling_eV": 3.48, "r²SCAN_gap_with_the_coupling_eV": 3.47, "valence_top_at": "near k = (0.42, 0, 0.21)", "conduction_bottom_at": "Γ", "valence_spin_splitting_meV": 0, "valence_spin_splitting_coefficient_α_eV_Å": 0, "conduction_spin_splitting_meV": 0, "conduction_spin_splitting_coefficient_α_eV_Å": 0}, "ground_state": {"method": "r²SCAN", "program": "dft", "energy_above_hull_meV_per_atom": 7, "magnetic_order": "none"}, "notes_on_the_results": {"notes": ["Without the coupling, neither edge is a threefold level that lies clear of the other bands, so no split-off energy is given.", "The remaining notes are on the crystal's structure and ground state.", "The crystal lies 7 meV per atom above another structure of this formula, one from the Materials Project in space group Pbcn."]}, "run_times": {"this_property": ["r²SCAN+SOC single point with band energies (16 atoms, 45 k-points, with a search for the band edges over many further k-points): 16 s on 16 vCPUs (AMD EPYC)."]}}